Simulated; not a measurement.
{"formula": "CdIn2O4", "space_group": "Fd-3m", "property": "the band gap in LAK, TASK, mTASK or HLE17, semilocal stand-ins for a hybrid", "method": {"name": "a meta-GGA made for gaps, starting from the crystal as relaxed in r²SCAN", "program": "VASP 6.6.1", "settings": {"functional": "HLE17"}, "run_in": "HLE17", "in_general": "Each meta-GGA is self-consistent on the ground state's structure and magnetic order, without spin–orbit coupling. Against measured gaps, our mean signed errors for s–p semiconductors and for insulators over 4.5 eV were: TASK +0.1 and −0.5 eV, mTASK +0.4 and +0.5, LAK −0.2 and −2.4, HLE17 −0.3 and −1.7, and r²SCAN −0.6 and −2.5. All were low for oxides with empty d shells, and TASK averaged −0.7 in oxides and fluorides. VASP gives the levels, and our own scripts find the band edges. Any check in GPAW calls Libxc through a wrapper of our own for LAK and HLE17, and makes some of its PAW files afresh.", "caveats": ["HLE17's authors scaled its exchange and correlation empirically, partly to match semiconductors' measured band gaps, and this crystal may have been among those used.", "It is calculated as a normal spinel, with all the Cd on the tetrahedral sites. Real samples can be partly inverted."]}, "values": {"band_gap_in_HLE17_in_eV": 2.11, "excess_of_the_least_direct_gap_over_the_band_gap_in_HLE17_in_eV": 0.05}, "structure": {"origin_choice": 2, "cell": {"a": 9.201}, "sites": [["Cd", "8a", 0.125, 0.125, 0.125], ["In", "16d", 0.5, 0.5, 0.5], ["O", "32e", 0.2631, 0.2631, 0.2631]], "relaxed_in": "r²SCAN", "starting_structure": "a measured one from the Crystallography Open Database"}, "notes_on_the_results": {"notes": ["Band gap in HLE17, by VASP, on the structure that r²SCAN gave: 2.11 eV, indirect, from a point near k = (0.62, 0.62, 0.05) to Γ. The least direct gap is 2.16 eV, at Γ. Here k is in the reciprocal axes of the conventional cell.", "Band gap in r²SCAN itself, by our DFT code in the ground state: 1.57 eV, indirect, from L to Γ."]}, "run_times": {"this_calculation": ["VASP, HLE17 ground state and band-edge search (14 atoms, 4×4×4 k-mesh): 3.5 min on 16 vCPUs (Intel Xeon)."]}}